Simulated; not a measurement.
{"formula": "Cu2InAlSe2S2", "space_group": "P1", "property": "orbital make-up of the electronic states", "method": {"name": "r²SCAN, with Löwdin's projections of the states", "program": "our DFT code", "known_error": "In our tests on 61 crystals, our DFT code and VASP agreed within 0.05 eV on a centre and 1 point on a share nine times in ten, but another choice of orbitals often changes a share by 10 to 60% of itself, and typically moves a centre by 0.1 eV, or by 0.3 for an early metal's d and 0.7 for a metal's p."}, "notes": ["Our DFT code projects the states on free atoms' orbitals, made orthogonal by Löwdin's method, and our own script averages over energy, so counts and shares are approximate.", "A shell's centre is the mean energy of the middle 80% of its filled states, over all its element's atoms, and its marks are the means around their 10% and 90% points. Its count includes its share of the bonds, so a formally empty shell has one too.", "Energies are from the valence-band top, and states are counted down to −12 eV, or −17 for In 5s, In 5p, Al 3p, Se 4p and S 3p. A shell may have gaps between its marks, so its centre is a mean and needn't be a level. Weight in a distant band can pull a mark far out, and the centre too.", "The shares of the highest filled and the lowest empty state are means over any states that are degenerate with them. Those within 0.3 eV can differ, since a flatter band nearby can outweigh that state.", "These states are calculated without spin–orbit coupling, which would split In 5p and Se 4p.", "The remaining notes are on the crystal's structure and ground state.", "r²SCAN puts Cu's and Ag's filled d levels too high, so such a compound's gap is typically 0.6 to 1.1 eV too narrow, and can close."], "caution": "Some of these results are doubtful; see the notes after them.", "values": {"filled_shells": {"Cu 3d": {"electrons_per_atom": 9.8, "centre_eV": -1.63, "lower_mark_eV": -3.6, "upper_mark_eV": -0.6}, "In 5s": {"electrons_per_atom": 1.0, "centre_eV": -6.92, "lower_mark_eV": -13.3, "upper_mark_eV": -3.0}, "In 5p": {"electrons_per_atom": 1.5, "centre_eV": null, "lower_mark_eV": null, "upper_mark_eV": -1.8}, "Al 3p": {"electrons_per_atom": 1.6, "centre_eV": null, "lower_mark_eV": null, "upper_mark_eV": -2.1}, "Se 4p": {"electrons_per_atom": 4.7, "centre_eV": -3.61, "lower_mark_eV": -5.9, "upper_mark_eV": -0.9}, "S 3p": {"electrons_per_atom": 4.8, "centre_eV": -4.27, "lower_mark_eV": -6.3, "upper_mark_eV": -1.4}}, "shares_within_0.3_eV_of_the_valence_band_top_percent": {"Cu 3d": 53, "Se 4p": 23, "S 3p": 19, "Al 3p": 1, "In 5p": 1, "the rest": 4}, "shares_within_0.3_eV_of_the_conduction_band_bottom_percent": {"In 5s": 24, "Se 4p": 13, "S 3p": 9, "Cu 3d": 4, "In 5p": 1, "the rest": 49}, "shares_of_the_highest_filled_state_percent": {"Cu 3d": 50, "S 3p": 24, "Se 4p": 21, "Al 3p": 1, "the rest": 3}, "shares_of_the_lowest_empty_state_percent": {"In 5s": 25, "Se 4p": 10, "S 3p": 5, "Cu 3d": 2, "the rest": 58}}, "structure": {"cell": {"a": 5.549, "b": 5.551, "c": 6.771, "alpha": 114.16, "beta": 113.85, "gamma": 89.99}, "sites": [["Cu", "1a", 0, 0, 0], ["Cu", "1a", 0.2832, 0.7797, 0.4997], ["In", "1a", 0.7431, 0.2795, 0.4994], ["Al", "1a", 0.5016, 0.5426, 0.9993], ["Se", "1a", 0.1521, 0.1461, 0.7635], ["Se", "1a", 0.8877, 0.4157, 0.2354], ["S", "1a", 0.3633, 0.8808, 0.2343], ["S", "1a", 0.6178, 0.6704, 0.7644]], "relaxed_in": "r²SCAN", "starting_structure": "a calculated one from the Open Quantum Materials Database"}, "ground_state": {"method": "r²SCAN", "program": "our DFT code", "energy_above_hull_meV_per_atom": 42, "magnetic_order": "none"}, "notes_on_the_results": {"notes": ["Part of In 5p lies far down, among the s bands, which pull its lower mark down to −13.9 eV, and can pull its centre too, which comes out at −6.29 eV, so neither is given as a value.", "Part of Al 3p lies far down, among the s bands, which pull its lower mark down to −13.9 eV, and can pull its centre too, which comes out at −7.17 eV, so neither is given as a value.", "The rest of the states lies in shells that aren't named, such as most elements' outer s, or in no orbital, as between the atoms. At the conduction-band bottom it is so large that the named shells are a poor description. Most metals' empty p shells aren't projected on, so their neighbours' counts and shares take in part of that weight."]}, "run_times": {"this_property": ["Our DFT code, r²SCAN single point with density of states (8 atoms, 6×6×6 k-mesh, 1,210-point k-mesh for the density of states): 55 s on 16 vCPUs (AMD EPYC)."]}}